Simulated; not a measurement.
{"series": "Guests in place of Al at the Σ5 (210)[001] symmetric tilt boundary of Al3Sc (L12)", "what_changes": "the guest", "about": "These values are gathered from the members' own records, and the series may have further members that aren't given here. A pair of members is compared in the methods that have both. The methods disagree on it if two put it in opposite orders, each by more than any stated margin, and it's otherwise too close to tell if one is within that margin. Signs are counted likewise. A percentage is null where the mean size is within the margin. Agreement between methods doesn't show that they're right.", "quantities": [{"quantity": "segregation energy, in eV: the guest's lowest form at the boundary less its lowest in the bulk, so negative where it's bound", "methods_and_checks": [{"for": ["Mg in place of Al", "Si in place of Al", "P in place of Al", "S in place of Al", "Cl in place of Al", "Sc in place of Al", "Ti in place of Al", "Ni in place of Al", "Cu in place of Al", "Zn in place of Al", "Mo in place of Al", "Ru in place of Al", "Ag in place of Al", "Ta in place of Al", "W in place of Al"], "about": "r²SCAN relaxations, from a learned potential's search, with the other methods as single points on those structures, scaled to their own lattices. They're at 0 K, with one guest in a small periodic cell. A guest is kept to its named sort of site, in the bulk too, though it may prefer another. In our tests on 6 cases in conducting compounds, twice the area moved the lowest segregation energy by 0.03 eV on average (3% of the mean size, and at most 0.05 eV), and the change in the work of separation by 0.02 eV on average (2% of the mean size, and at most 0.03 eV). Harder searches on other potentials found a form over 0.05 eV lower, in the bulk or at the boundary, in 1 of 20 random cases, and on the faces in 1 of 20. The wider cells were of NiAl, RuAl and TiN, the searches were in those, ZrN and TaN, and neither had a silicide or an antisite. Too few measurements could be compared to pass or fail our segregation energies in conducting compounds. Against the only one, a loosely measured free energy in NiAl, r²SCAN bound the guest too strongly, by 438% of the measured size."}, {"for": ["Mn in place of Al", "Co in place of Al"], "about": "r²SCAN relaxations, from a learned potential's search, with the other methods as single points on those structures, scaled to their own lattices. They're at 0 K, with one guest in a small periodic cell. A guest is kept to its named sort of site, in the bulk too, though it may prefer another. In our tests on 6 cases in conducting compounds, twice the area moved the lowest segregation energy by 0.03 eV on average (3% of the mean size, and at most 0.05 eV), and the change in the work of separation by 0.02 eV on average (2% of the mean size, and at most 0.03 eV). Harder searches on other potentials found a form over 0.05 eV lower, in the bulk or at the boundary, in 1 of 20 random cases, and on the faces in 1 of 20. The wider cells were of NiAl, RuAl and TiN, the searches were in those, ZrN and TaN, and neither had a silicide or an antisite. Too few measurements could be compared to pass or fail our segregation energies in conducting compounds. Against the only one, a loosely measured free energy in NiAl, r²SCAN bound the guest too strongly, by 438% of the measured size."}], "members": [{"member": "Mg in place of Al", "r²SCAN": -0.19, "PBEsol": -0.18, "RPBE": -0.16}, {"member": "Si in place of Al", "r²SCAN": -0.52, "PBEsol": -0.46, "RPBE": -0.47}, {"member": "P in place of Al", "r²SCAN": -0.97, "PBEsol": -0.88, "RPBE": -0.86}, {"member": "S in place of Al", "r²SCAN": -1.39, "PBEsol": -1.22, "RPBE": -1.21}, {"member": "Cl in place of Al", "r²SCAN": -1.52, "PBEsol": -1.29, "RPBE": -1.27}, {"member": "Sc in place of Al", "r²SCAN": -0.58, "PBEsol": -0.55, "RPBE": -0.52}, {"member": "Ti in place of Al", "r²SCAN": -0.51, "PBEsol": -0.52, "RPBE": -0.47}, {"member": "Mn in place of Al", "r²SCAN": -0.58, "PBEsol": -0.69, "RPBE": -0.59}, {"member": "Co in place of Al", "r²SCAN": -0.93, "PBEsol": -1.07, "RPBE": -0.95}, {"member": "Ni in place of Al", "r²SCAN": -0.96, "PBEsol": -0.91, "RPBE": -0.81}, {"member": "Cu in place of Al", "r²SCAN": -0.63, "PBEsol": -0.6, "RPBE": -0.51}, {"member": "Zn in place of Al", "r²SCAN": -0.31, "PBEsol": -0.28, "RPBE": -0.23}, {"member": "Mo in place of Al", "r²SCAN": -0.85, "PBEsol": -0.79, "RPBE": -0.75}, {"member": "Ru in place of Al", "r²SCAN": -0.97, "PBEsol": -0.88, "RPBE": -0.85}, {"member": "Ag in place of Al", "r²SCAN": -0.59, "PBEsol": -0.55, "RPBE": -0.49}, {"member": "Ta in place of Al", "r²SCAN": -0.75, "PBEsol": -0.68, "RPBE": -0.65}, {"member": "W in place of Al", "r²SCAN": -0.85, "PBEsol": -0.78, "RPBE": -0.74}], "agreement": {"margin": 0.05, "PBEsol against r²SCAN": {"on_each_member's_sign": {"agree": 17, "disagree": 0}, "on_each_pair's_order": {"agree": 119, "disagree": 0, "too_close_to_tell": 17}, "mean_difference": 0.0453, "mean_absolute_difference_as_percent_of_the_mean_size": 9.8, "mean_absolute_difference_in_changes_between_members_as_percent_of_their_mean_size": 23.7}, "RPBE against r²SCAN": {"on_each_member's_sign": {"agree": 17, "disagree": 0}, "on_each_pair's_order": {"agree": 116, "disagree": 0, "too_close_to_tell": 20}, "mean_difference": 0.0924, "mean_absolute_difference_as_percent_of_the_mean_size": 12.4, "mean_absolute_difference_in_changes_between_members_as_percent_of_their_mean_size": 19.2}}}, {"quantity": "change in the ideal work of separation, in eV for each guest, when the boundary is parted into two free faces, with the guest in its lowest form on or just under either face", "methods_and_checks": [{"for": ["Mg in place of Al", "Si in place of Al", "P in place of Al", "S in place of Al", "Cl in place of Al", "Sc in place of Al", "Ti in place of Al", "Ni in place of Al", "Cu in place of Al", "Zn in place of Al", "Mo in place of Al", "Ru in place of Al", "Ag in place of Al", "Ta in place of Al", "W in place of Al"], "about": "r²SCAN relaxations, from a learned potential's search, with the other methods as single points on those structures, scaled to their own lattices. They're at 0 K, with one guest in a small periodic cell. A guest is kept to its named sort of site, in the bulk too, though it may prefer another. In our tests on 6 cases in conducting compounds, twice the area moved the lowest segregation energy by 0.03 eV on average (3% of the mean size, and at most 0.05 eV), and the change in the work of separation by 0.02 eV on average (2% of the mean size, and at most 0.03 eV). Harder searches on other potentials found a form over 0.05 eV lower, in the bulk or at the boundary, in 1 of 20 random cases, and on the faces in 1 of 20. The wider cells were of NiAl, RuAl and TiN, the searches were in those, ZrN and TaN, and neither had a silicide or an antisite. Too few measurements could be compared to pass or fail our changes to cohesion in conducting compounds. r²SCAN had the right sign for 0 of 2 guests that mechanical tests find to strengthen NiAl's boundaries, or for 2 of 2 with the guest left where the cut finds it. No other compound was checked."}, {"for": ["Mn in place of Al"], "about": "r²SCAN relaxations, from a learned potential's search, with the other methods as single points on those structures, scaled to their own lattices. They're at 0 K, with one guest in a small periodic cell. A guest is kept to its named sort of site, in the bulk too, though it may prefer another. In our tests on 6 cases in conducting compounds, twice the area moved the lowest segregation energy by 0.03 eV on average (3% of the mean size, and at most 0.05 eV), and the change in the work of separation by 0.02 eV on average (2% of the mean size, and at most 0.03 eV). Harder searches on other potentials found a form over 0.05 eV lower, in the bulk or at the boundary, in 1 of 20 random cases, and on the faces in 1 of 20. The wider cells were of NiAl, RuAl and TiN, the searches were in those, ZrN and TaN, and neither had a silicide or an antisite. Too few measurements could be compared to pass or fail our changes to cohesion in conducting compounds. r²SCAN had the right sign for 0 of 2 guests that mechanical tests find to strengthen NiAl's boundaries, or for 2 of 2 with the guest left where the cut finds it. No other compound was checked."}], "members": [{"member": "Mg in place of Al", "r²SCAN": -0.39, "PBEsol": -0.43, "RPBE": -0.34}, {"member": "Si in place of Al", "r²SCAN": -0.28, "PBEsol": -0.18, "RPBE": -0.24}, {"member": "P in place of Al", "r²SCAN": -0.82, "PBEsol": -0.67, "RPBE": -0.75}, {"member": "S in place of Al", "r²SCAN": -1.83, "PBEsol": -1.54, "RPBE": -1.78}, {"member": "Cl in place of Al", "r²SCAN": -3.02, "PBEsol": -2.74, "RPBE": -2.92}, {"member": "Sc in place of Al", "r²SCAN": -0.27, "PBEsol": -0.22, "RPBE": -0.17}, {"member": "Ti in place of Al", "r²SCAN": 0.29, "PBEsol": 0.22, "RPBE": 0.26}, {"member": "Mn in place of Al", "r²SCAN": 0.55, "PBEsol": 0.63, "RPBE": 0.6}, {"member": "Ni in place of Al", "r²SCAN": 0.98, "PBEsol": 1.08, "RPBE": 0.98}, {"member": "Cu in place of Al", "r²SCAN": 0.68, "PBEsol": 0.69, "RPBE": 0.54}, {"member": "Zn in place of Al", "r²SCAN": 0.2, "PBEsol": 0.2, "RPBE": 0.08}, {"member": "Mo in place of Al", "r²SCAN": 0.55, "PBEsol": 0.55, "RPBE": 0.56}, {"member": "Ru in place of Al", "r²SCAN": 0.85, "PBEsol": 0.8, "RPBE": 0.8}, {"member": "Ag in place of Al", "r²SCAN": 0.39, "PBEsol": 0.45, "RPBE": 0.23}, {"member": "Ta in place of Al", "r²SCAN": 0.29, "PBEsol": 0.3, "RPBE": 0.32}, {"member": "W in place of Al", "r²SCAN": 0.51, "PBEsol": 0.51, "RPBE": 0.51}], "agreement": {"margin": 0.05, "PBEsol against r²SCAN": {"on_each_member's_sign": {"agree": 16, "disagree": 0}, "on_each_pair's_order": {"agree": 114, "disagree": 0, "too_close_to_tell": 6}, "mean_difference": 0.0606, "mean_absolute_difference_as_percent_of_the_mean_size": 10.8, "mean_absolute_difference_in_changes_between_members_as_percent_of_their_mean_size": 10.7}, "RPBE against r²SCAN": {"on_each_member's_sign": {"agree": 16, "disagree": 0}, "on_each_pair's_order": {"agree": 110, "disagree": 2, "too_close_to_tell": 8}, "mean_difference": 0.0, "mean_absolute_difference_as_percent_of_the_mean_size": 8.4, "mean_absolute_difference_in_changes_between_members_as_percent_of_their_mean_size": 8.4}}}]}